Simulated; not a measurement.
{"defect": "interstitial H", "place": "8.8 Å from the electrode's outer plane at interface 2, in the monoclinic HfO₂", "stack": "monoclinic HfO₂(010) between Pt(111) electrodes", "series": ["Interstitial H, in a stack of monoclinic HfO₂(010) between Pt(111) electrodes, by its depth", "Interstitials in the middle of the oxide, in a stack of monoclinic HfO₂(010) between Pt(111) electrodes, by the element", "Interstitial H in the middle of the oxide, for monoclinic HfO₂ between electrodes, by the electrode"], "model": "The clean cell has 248 atoms and an area of 107 Å², with sides of 11.0 and 10.2 Å. It repeats the electrode and the oxide with no vacuum, so it's a shorted capacitor with two interfaces, whose outer planes of metal are 21.2 Å apart. The electrode is 5 atomic planes of fcc Pt(111). It's strained by +2.0% and −2.7% in the plane, to fit the oxide, which has r²SCAN's lattice. The oxide has its exact formula, with no further oxygen for the electrode. From interface 1 to 2, its planes of 8 cations have 8, 16, 16, 16, 16, 16, 16 and 8 O atoms before, between and after them. The learned potential PET-MAD annealed its faces from 2200 K, with springs that kept the electrode whole and the layers from mixing. r²SCAN took the lowest of 3 such stacks, tried 28 local disturbances on it (none of the last round lowered it by over 0.06 eV), and relaxed its atoms and period. It is one model, and a real interface has many structures.", "method": "Plane-wave PAW DFT, with waves that fade out about a cutoff of 510 eV and end at 561, a shifted 2×2×1 k-mesh and 0.2 eV of Gaussian smearing, extrapolated to none. The meta-GGA r²SCAN and the screened hybrid HSE06 each relaxed all the atoms, and the meta-GGA LAK is a single point on r²SCAN's structures. Each functional's last run had a search for lower electronic states, and a free spin unless a note says otherwise. A hybrid gives the oxide the widest gap of these, and is the least suited to the metal. The learned potential PET-MAD relaxed 26 starts at this site. r²SCAN relaxed 3 of the resulting forms, and then the lowest with its ions moved as for a higher and a lower charge. HSE06 began from r²SCAN's lowest, from any near rival of another charge, and with those moves if a level lay near the Fermi level. Before r²SCAN's lowest form was chosen, another learned potential relaxed 64 distortions of the best so far, and r²SCAN relaxed 3 of the new forms that it gave. The lattice is the clean stack's. Every formation energy includes r²SCAN's step to a 4×4×1 mesh, which is +0.01 eV. The oxide's band edges are its bulk's in the same functional, lined up by the potential at its inner atoms. The cell is neutral, so any charge on the defect comes from the electrodes, whose Fermi level sets it. Every value is for this cell's 9.4 × 10¹³ defects per cm², with no correction to a lone defect. Inside the oxide that density favours smaller charges, lowers a positive defect's levels and raises a negative one's. No value has vibrations or temperature.", "known_errors": "Against 10 measured barriers for electrons, in stacks with stoichiometric interfaces, HSE06 was 1.34 eV off on average (42% of their size), mostly too low. That failed our check, as it did no better between like cases than predicting no change. Against 8 measured barriers for electrons, in stacks with oxidised interfaces, HSE06 was 0.80 eV off on average (25% of their size), mostly too low. That failed our check, as it did no better between like cases than predicting no change. A defect's shift of the barrier had the measured sign in 9 of 9 cases in HSE06, as a median over sites, though 7 of those medians were under 0.1 eV. No formation energy or size of a shift was checked. Where this model's barriers differ from a real gate's, a defect inside the oxide can take another charge there, and its energy differs by about its charge times that. In r²SCAN, doubling the cell's area (at one k-point) lowered the formation energies of charged defects inside the oxide by 0.07 to 0.21 eV in HfO₂ (four cases, averaging 3.5% of their mean size) and by 0.4 to 0.5 eV in SiO₂ (three, 23%). It moved two in amorphous Al₂O₃ by −0.1 and +0.7 eV, the second of which had rebuilt the small cell's glass, and two at an interface by up to 0.06 eV. A harder search, from other random starts, agreed within 0.02 eV in 22 of 23 sampled cases, and lowered one O vacancy in a glass by 1.4 eV (23%). Both used only PET-MAD. Further starts from another learned potential lowered 5 of 50 cases by over 0.1 eV, by a median of 0.4 eV (19%) and up to 4.8, and the method says whether this case had those. No search annealed, so a lower form can still be missed, above all in a glass.", "notes": ["With a free spin HSE06 makes a false magnet of this electrode (0.34 μB on its average atom), so its values here have no spin.", "With a free spin LAK makes a false magnet of this electrode (0.29 μB on its average atom), so its values here have no spin.", "Only places within 3 to 4 Å of one void were tried."], "conventions": "A formation energy exchanges atoms with H₂ molecules. Edges and peaks count from the Fermi level, and the near atoms' places from the defect, with z rising through the oxide from interface 1 to 2. The barrier runs from the Fermi level to the oxide's conduction edge, and HSE06's is for its own relaxed stack. The bands' shift fades towards a far electrode because the two are shorted. A peak is one in the density of Kohn–Sham states on the oxide's atoms near the defect, between −5 and +2.8 eV, and isn't a charge transition level. An orbital of both spins that lay wholly on those atoms would count as two states. The defect's charge state counts from the clean site, and is inferred from the count of electrons, the spin and the electrode's gain of Bader electrons, where those agree. Other charge states are given if they were found within 0.7 eV in r²SCAN, or 0.35 in HSE06. The electrode's gain is a tenth to four fifths of the charge, since the oxide's polarisation offsets part of it, and its outer layer can take part.", "formation_energy_eV": {"HSE06": 0.54, "LAK": 0.67, "r²SCAN": 0.65}, "inferred_charge_state": {"HSE06": "+1", "LAK": "+1", "r²SCAN": "+1"}, "electron_barrier_of_the_clean_interface_eV": {"HSE06": 2.51, "LAK": 2.23, "r²SCAN": 2.11}, "agreement_of_the_functionals": {"formation_energy": "the same sign in all, with a spread of 0.13 eV, or 21% of its mean size"}, "relaxed_structure": {"HSE06": {"bonds_angstrom": {"H249": {"O172": 0.97}}, "largest_move_of_a_host_atom_angstrom": {"within 5 Å": 0.22, "beyond": 0.08}, "near_atoms_angstrom": {"H249": [0.0, 0.0, 0.0], "O172": [-0.17, 0.65, -0.7], "O177": [-0.18, -2.13, -0.36], "O181": [2.18, -0.45, -0.11], "O196": [-1.35, 0.68, 1.71], "Hf162": [-1.05, -0.82, -2.05], "Hf188": [-0.55, 2.3, 0.71], "O205": [0.97, -0.49, 2.37], "Hf167": [1.91, 0.95, -1.57], "Hf189": [1.38, -2.0, 1.1], "O174": [-2.52, -0.92, -0.52], "O157": [0.99, -0.58, -2.64], "O178": [1.35, 2.67, -0.4], "O184": [-2.5, 2.02, -0.1], "Hf210": [-1.02, -0.7, 3.18], "O197": [-0.53, -2.54, 2.23], "O199": [1.03, 2.47, 2.15]}}, "r²SCAN": {"bonds_angstrom": {"H249": {"O172": 0.97}}, "largest_move_of_a_host_atom_angstrom": {"within 5 Å": 0.23, "beyond": 0.13}}}, "other_minima_without_the_electronic_search": {"r²SCAN": [{"eV_higher": 0.04, "bonded_to": "one O"}, {"eV_higher": 1.67, "bonded_to": "three Hf"}]}, "electrons": {"HSE06": {"oxide_edges_nearest_the_defect_in_the_clean_stack_eV": {"valence": -3.12, "conduction": 2.57}, "those_edges_as_the_layer_of_defects_shifts_them_eV": {"valence": -3.45, "conduction": 2.23}, "peaks_that_it_adds_in_that_gap": "none found", "bader_electrons_gained_by_the_electrode": 0.4, "bader_charges": {"H249": 0.59, "O172": -1.33}, "their_changes_from_the_clean_stack": {"O172": 0.04}, "shift_of_the_oxide's_bands_eV_by_distance_from_that_interface": {"4 Å": -0.18, "7 Å": -0.31, "11 Å": -0.34, "14 Å": -0.25, "17 Å": -0.14}}, "LAK": {"oxide_edges_nearest_the_defect_in_the_clean_stack_eV": {"valence": -2.51, "conduction": 2.29}, "those_edges_as_the_layer_of_defects_shifts_them_eV": {"valence": -2.82, "conduction": 1.98}, "peaks_that_it_adds_in_that_gap": "none found", "bader_electrons_gained_by_the_electrode": 0.41, "bader_charges": {"H249": 0.58, "O172": -1.32}, "their_changes_from_the_clean_stack": {"O172": 0.05}, "shift_of_the_oxide's_bands_eV_by_distance_from_that_interface": {"4 Å": -0.15, "7 Å": -0.28, "11 Å": -0.31, "14 Å": -0.23, "17 Å": -0.13}}, "r²SCAN": {"oxide_edges_nearest_the_defect_in_the_clean_stack_eV": {"valence": -2.41, "conduction": 2.17}, "those_edges_as_the_layer_of_defects_shifts_them_eV": {"valence": -2.71, "conduction": 1.87}, "peaks_that_it_adds_in_that_gap": "none found", "bader_electrons_gained_by_the_electrode": 0.39, "bader_charges": {"H249": 0.59, "O172": -1.31}, "their_changes_from_the_clean_stack": {"O172": 0.03}, "spin_on_the_near_atoms_muB": 0.0, "shift_of_the_oxide's_bands_eV_by_distance_from_that_interface": {"4 Å": -0.15, "7 Å": -0.28, "11 Å": -0.3, "14 Å": -0.23, "17 Å": -0.13}}}, "run_times": ["search of the defect's forms with the learned potential PET-MAD (249 atoms): 441 s on 16 vCPUs (AMD EPYC).", "relaxation with r²SCAN (248 atoms): 144 s on 16 vCPUs (AMD EPYC).", "single point with r²SCAN, 4 runs (248 to 249 atoms): 320 to 1,100 s each on 32 vCPUs (AMD EPYC, Intel Xeon).", "relaxation with r²SCAN, 8 runs (249 atoms): 387 to 950 s each on 32 vCPUs (AMD EPYC, Intel Xeon).", "relaxations with a learned potential, and not DFT (249 atoms): 14 s on one shared H100.", "single point with HSE06, 4 runs (248 to 249 atoms): 94 to 614 s each on one H200.", "relaxation with HSE06, 2 runs (248 to 249 atoms): 30 to 46 s each on one H200.", "single point with LAK (248 atoms): 2,996 s on 32 vCPUs (AMD EPYC).", "single point with LAK, 2 runs (248 to 249 atoms): 570 to 590 s each on 16 vCPUs (AMD EPYC)."]}